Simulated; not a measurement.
{"formula": "K3ZnNi2F9", "space_group": "P4/mmm", "property": "effective masses", "method": {"name": "r²SCAN+U without spin–orbit coupling or phonons, as the bare bands' conductivity masses, averaged over each edge's carriers at 300 K", "program": "The DFT code and BoltzTraP2 26.3.1"}, "notes": ["A carrier's mass is the harmonic mean over directions.", "The distance to the next band is the least at one k-point, among the states within 0.1 eV of the edge.", "The moments are held in their order, which a real crystal may have lost at 300 K. Another order, even of nearly the same energy, can halve or double a heavy mass.", "Values are capped at 50 mₑ. A heavier mass is only rough, and the interpolation's noise can make it far too light.", "These masses can depend strongly on the U, and with the same U two codes differed by a quarter in one of our tests. Real carriers in such a crystal may hop as small polarons, which are left out.", "The remaining notes are on the crystal's structure and ground state.", "In our tests on five chlorides and bromides, the gap in r²SCAN with a U was up to 1.5 eV too narrow. We have tested no fluoride, whose gap may be several eV too narrow.", "r²SCAN+U can choose the wrong magnetic order, or give one to a crystal that really has none."], "caution": "Some of these results are doubtful; see the notes after them.", "structure": {"cell": {"a": 4.024, "c": 12.082}, "sites": [["K", "1a", 0, 0, 0], ["K", "2g", 0, 0, 0.3315], ["Zn", "1d", 0.5, 0.5, 0.5], ["Ni", "2h", 0.5, 0.5, 0.1661], ["F", "1c", 0.5, 0.5, 0], ["F", "2e", 0, 0.5, 0.5], ["F", "2h", 0.5, 0.5, 0.3317], ["F", "4i", 0, 0.5, 0.1661]], "relaxed_in": "r²SCAN+U (U = 2.4 eV on Ni)", "starting_structure": "a calculated one, made by putting other elements into a structure from the Materials Project or the Crystallography Open Database and relaxing it with the learned potential PET-OMat"}, "values": {"electron_mass_mₑ": 4.6, "electron_masses_by_direction_mₑ": {"in the ab plane": 3.0, "along c": "over 50"}, "electron_density_of_states_mass_mₑ": 7.7, "effective_density_of_conduction_states_at_300_K_per_cm3": 5.4e+20, "distance_to_the_next_conduction_band_of_its_spin_eV": 0.0, "hole_mass_mₑ": 1.2, "hole_masses_by_direction_mₑ": {"in the ab plane": 0.82, "along c": "over 50"}, "hole_density_of_states_mass_mₑ": 2.0, "effective_density_of_valence_states_at_300_K_per_cm3": 7.1e+19, "distance_to_the_next_valence_band_of_its_spin_eV": 0.33}, "ground_state": {"method": "r²SCAN+U", "program": "dft", "energy_above_hull_meV_per_atom": 1, "magnetic_order": "antiferromagnetic"}, "notes_on_the_results": {"notes": ["Electrons: 3.05 mₑ in the ab plane and 360 along c, with a harmonic mean of 4.55. Their density-of-states mass, with all bands and valleys, is 7.73 mₑ. Two bands of one spin meet at the edge, to within 5 meV.", "Holes: 0.82 mₑ in the ab plane and over 100000 along c, with a harmonic mean of 1.22. Their density-of-states mass, with all bands and valleys, is 2.01 mₑ. At the edge's own wavevector, the next band of its spin lies 0.43 eV lower. Among the states within 0.1 eV of the edge, that vertical distance falls to about 0.33 eV.", "HSE06 puts a band edge in another valley, so the masses may differ from these.", "The magnetic cell is twice as large as the crystal's primitive cell. That folds the bands, so the next band can be the same one, brought from another wavevector."], "on_the_method": {"known_error": "We have no test on magnets or on bands as narrow as its electrons', whose masses depend strongly on the functional and the U, and whose real carriers often hop as small polarons."}}, "run_times": {"this_property": ["r²SCAN+U single point with band energies, 8 runs (30 atoms, 100 k-points, spin-polarised): from 13 s (bands at 1 k-point) to 68 s (bands at 160 k-points) on 16 vCPUs, summing to 5.5 min.", "BoltzTraP2, band interpolation and Boltzmann transport (30 atoms, 24 bands, 182 irreducible k-points): 8 s on 4 vCPUs (AMD EPYC).", "Together these used 89 vCPU-minutes."]}}